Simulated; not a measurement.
{"formula": "ScIn4", "space_group": "I4/m", "property": "plasma frequency and Fermi velocity", "method": {"name": "r²SCAN", "program": "The DFT code and BoltzTraP2 26.3.1", "known_error": "In our tests on 28 metals, its plasma frequencies missed the measured ones by 13% in the median and were mostly too high, most of all in the magnets Fe and FeSn, at 1.7 and 2.6 times the measured."}, "notes": ["BoltzTraP2 interpolated the bands from 644 irreducible k-points. The sums over the Fermi surface are at 300 K, without spin–orbit coupling. The plasma frequency is Drude's, unscreened. All electrons are taken to have one mean free path λ, which isn't calculated. Correlations that make electrons heavier are left out."], "caution": "The crystal's structure or ground state is in some doubt; see the notes after the results.", "structure": {"cell": {"a": 7.473, "c": 4.276}, "sites": [["Sc", "2a", 0, 0, 0], ["In", "8h", 0.2016, 0.3938, 0]], "relaxed_in": "r²SCAN", "starting_structure": "a calculated one from the Alexandria database"}, "values": {"plasma_frequency_eV": 5.66, "rms_fermi_velocity_1e5_m_per_s": 6.36, "resistivity_times_mean_free_path_1e-16_ohm_m2": 10.6, "lowest_plasma_frequency_eV": 5.38, "highest_plasma_frequency_eV": 5.8, "resistivity_times_mean_free_path_along_best_axis_1e-16_ohm_m2": 10.2, "resistivity_times_mean_free_path_along_worst_axis_1e-16_ohm_m2": 11.4}, "ground_state": {"method": "r²SCAN", "program": "dft", "energy_above_hull_meV_per_atom": 113, "magnetic_order": "none"}, "notes_on_the_results": {"notes": ["The plasma frequency is 5.80 eV in the ab plane and 5.38 along c, with a root mean square of 5.66. On their own k-mesh, these sums have 0.72 states per eV and atom at the Fermi level.", "The resistivity times λ is 10.2 × 10⁻¹⁶ Ω m² in the ab plane and 11.4 along c, with a harmonic mean of 10.6.", "The remaining notes are on the crystal's structure and ground state.", "The crystal lies 113 meV per atom above another structure of this formula, one from our own calculations in space group Im-3m."]}, "run_times": {"this_property": ["r²SCAN single point with band energies, 4 runs (5 atoms, 360 k-points): from 10 s (bands at 282 k-points) to 21 s (bands at 320 k-points) on 4 vCPUs, summing to 63 s.", "r²SCAN single point with band energies (5 atoms, 360 k-points, bands at 644 k-points): 4 s on 16 vCPUs (AMD EPYC).", "BoltzTraP2, band interpolation and Boltzmann transport, 3 runs (5 atoms, 6 bands): from 13 s (112 irreducible k-points) to 30 s (644 irreducible k-points) on 4 vCPUs (AMD EPYC), summing to 57 s.", "Together these used 9.1 vCPU-minutes."]}}